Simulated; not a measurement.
{"material": "amorphous Ti₀.₆Zr₀.₄O₂ on InGaAs₂", "family": "amorphous insulators on silicon, germanium and other cubic channels", "design": {"channel": "InGaAs2", "host": "Ti", "guest": "Zr", "share": 0.4, "nitrogen": 0}, "what": "one cell of amorphous Ti₀.₆Zr₀.₄O₂", "formula": "Ti21Zr14O70", "method": "Quenched from the melt with the learned potential PET-MAD, which also gave the vibrations, and relaxed with its cell in r²SCAN (our DFT code). The gap with vibrations is from one snapshot, so its difference from the gap at rest is noisy. A gap is at Γ. It passes over one filled level for every 20 anions, and up to as many empty ones that are spread over fewer than ten atoms. The optical permittivity is from r²SCAN in VASP.", "check_against_measurements": {"summary": "This method failed its check, against internal photoemission from one group on 12 channels and photoemission from seven groups on silicon. Between channels, a change in the insulator's conduction edge over the channel's valence edge was 0.68 eV off (root mean square), where 0.5 was allowed and predicting no change gives 0.70. A change of insulator was 0.69 eV off for electrons, against 0.64, and 0.87 for holes, against 0.92. Without silica, both were about twice as far off as predicting no change. Against internal photoemission, the conduction edges of insulators other than silica lay 0.5 eV too low on silicon, on average, and 0.5 eV too high on germanium. Barriers for holes were 0.7 eV too high on average, and Al₂O₃'s and HfO₂'s on silicon 0.9 to 2.3 eV too high. Nine of the alloy channels weren't compared, SiGe among them. The channel's gap, which the barrier for electrons subtracts, is unchecked, as are the density, the permittivity and the bonds.", "properties": {}}, "caveats": ["By our own rule, a cell is partly crystallised if its cations' strongest Bragg peak is over half a perfect crystal's. Glassy ones have 0.15 to 0.4 of it, and some lie between.", "The hybrid's gaps of these glasses can miss those of real films by about 2 eV either way. Silica's is 9.9 eV against a measured 8.9 (Afanas'ev and Stesmans, 2000)."], "quench_ps": 14.4, "partly_crystallised": false, "density_g_cm3": 4.09, "optical_permittivity_zz": 4.686, "gap_ev": {"r2scan": 3.517, "hse06": 4.595, "dielectric_dependent_pbe0": 5.008, "dielectric_dependent_pbe0_with_vibrations": 4.848}, "cations": {"Ti": {"anions_around": 5.333, "median_bond_angstrom": 1.922}, "Zr": {"anions_around": 6.429, "median_bond_angstrom": 2.117}}, "largest_force_left_ev_angstrom": 0.064, "structure_from_learned_potential": {"lattice_angstrom": [[11.156, 0.0, 0.0], [0.0, 11.156, 0.0], [0.0, 0.0, 11.156]], "sites_fractional": [["O", 0.4668, 0.7216, 0.3183], ["O", 0.1506, 0.326, 0.6047], ["O", 0.7179, 0.7484, 0.6432], ["O", 0.2563, 0.1902, 0.4568], ["O", 0.9814, 0.7199, 0.9101], ["O", 0.3754, 0.1849, 0.7884], ["O", 0.5426, 0.8869, 0.1832], ["Zr", 0.2687, 0.0814, 0.9377], ["Zr", 0.5607, 0.6813, 0.1515], ["O", 0.4947, 0.9321, 0.7562], ["Ti", 0.8136, 0.7806, 0.358], ["O", 0.2381, 0.816, 0.6711], ["O", 0.1802, 0.3637, 0.8426], ["Zr", 0.1337, 0.7181, 0.7901], ["Zr", 0.2484, 0.1546, 0.6333], ["O", 0.7322, 0.7474, 0.1922], ["Ti", 0.3933, 0.8612, 0.6237], ["O", 0.1032, 0.9433, 0.3437], ["O", 0.899, 0.8448, 0.4885], ["O", 0.7916, 0.8706, 0.0192], ["Ti", 0.2034, 0.2765, 0.1247], ["Ti", 0.9919, 0.1141, 0.7334], ["Ti", 0.608, 0.4738, 0.879], ["O", 0.2234, 0.6444, 0.9182], ["O", 0.539, 0.7929, 0.9782], ["O", 0.4289, 0.4691, 0.9028], ["Ti", 0.8501, 0.8608, 0.647], ["O", 0.9419, 0.7046, 0.2861], ["O", 0.714, 0.0708, 0.0846], ["O", 0.7044, 0.2161, 0.6597], ["Ti", 0.3978, 0.5764, 0.3592], ["O", 0.4836, 0.5141, 0.239], ["O", 0.7804, 0.4075, 0.5201], ["O", 0.6364, 0.0965, 0.8669], ["Zr", 0.9371, 0.7545, 0.0942], ["O", 0.3308, 0.2543, 0.0001], ["Ti", 0.1239, 0.9418, 0.185], ["O", 0.2685, 0.8987, 0.9516], ["O", 0.2637, 0.283, 0.2712], ["Ti", 0.3953, 0.8692, 0.0524], ["O", 0.5132, 0.8427, 0.4967], ["O", 0.7075, 0.6795, 0.4216], ["O", 0.1031, 0.0459, 0.5999], ["Zr", 0.1136, 0.874, 0.5105], ["Ti", 0.5913, 0.7065, 0.5364], ["Ti", 0.1921, 0.349, 0.4476], ["Ti", 0.0806, 0.6058, 0.3427], ["O", 0.8741, 0.033, 0.6316], ["O", 0.6319, 0.0249, 0.5642], ["O", 0.5709, 0.3431, 0.4016], ["Zr", 0.6028, 0.7902, 0.8075], ["O", 0.3414, 0.4207, 0.4446], ["Ti", 0.05, 0.4147, 0.7536], ["Zr", 0.2199, 0.6192, 0.0902], ["O", 0.5715, 0.3161, 0.9672], ["O", 0.5886, 0.5342, 0.0453], ["O", 0.1801, 0.0968, 0.0953], ["O", 0.1047, 0.5637, 0.7149], ["O", 0.8911, 0.4945, 0.7027], ["O", 0.3735, 0.0284, 0.6131], ["O", 0.3139, 0.9071, 0.2031], ["O", 0.8067, 0.4003, 0.2361], ["Zr", 0.4544, 0.4061, 0.0888], ["Ti", 0.7045, 0.9187, 0.1688], ["O", 0.6046, 0.4339, 0.6967], ["O", 0.9965, 0.8216, 0.6935], ["O", 0.2974, 0.8692, 0.4577], ["O", 0.9806, 0.4485, 0.9132], ["O", 0.123, 0.7774, 0.1286], ["O", 0.4573, 0.0528, 0.3528], ["Ti", 0.3371, 0.3506, 0.8377], ["Zr", 0.8637, 0.5817, 0.865], ["O", 0.3816, 0.7019, 0.1004], ["O", 0.9167, 0.0683, 0.8725], ["O", 0.2732, 0.4439, 0.0995], ["O", 0.1476, 0.1188, 0.8034], ["O", 0.4364, 0.0332, 0.0096], ["O", 0.3672, 0.413, 0.6862], ["Zr", 0.5637, 0.1548, 0.036], ["O", 0.0728, 0.4499, 0.3913], ["O", 0.4975, 0.2505, 0.185], ["Ti", 0.7726, 0.3766, 0.6823], ["O", 0.7761, 0.1915, 0.3995], ["Zr", 0.5363, 0.105, 0.6995], ["O", 0.0509, 0.5593, 0.158], ["O", 0.9437, 0.2685, 0.7142], ["O", 0.7536, 0.9003, 0.7954], ["O", 0.4968, 0.5676, 0.5031], ["O", 0.7597, 0.9355, 0.3168], ["Ti", 0.4127, 0.8959, 0.34], ["Ti", 0.7343, 0.3467, 0.3761], ["Zr", 0.9283, 0.4394, 0.1085], ["Ti", 0.7769, 0.0081, 0.9222], ["O", 0.9703, 0.9324, 0.1406], ["Ti", 0.4819, 0.4058, 0.5782], ["O", 0.6805, 0.624, 0.8489], ["O", 0.2445, 0.6093, 0.2979], ["O", 0.4851, 0.7213, 0.6848], ["O", 0.0986, 0.6971, 0.4716], ["O", 0.8414, 0.5902, 0.0455], ["Ti", 0.7572, 0.1143, 0.5424], ["O", 0.0481, 0.3061, 0.1213], ["Zr", 0.4262, 0.2245, 0.3665], ["O", 0.755, 0.4068, 0.8622], ["O", 0.4645, 0.2356, 0.568]]}, "structure_after_r2scan": {"lattice_angstrom": [[11.015, -0.002, 0.178], [-0.002, 11.241, 0.081], [0.178, 0.081, 11.158]], "sites_fractional": [["O", 0.4713, 0.7198, 0.3181], ["O", 0.1454, 0.3299, 0.607], ["O", 0.7149, 0.753, 0.6393], ["O", 0.2553, 0.1938, 0.4593], ["O", 0.981, 0.7173, 0.9102], ["O", 0.3785, 0.1831, 0.7933], ["O", 0.5458, 0.8864, 0.1819], ["Zr", 0.2674, 0.0813, 0.9396], ["Zr", 0.5642, 0.6818, 0.1472], ["O", 0.4944, 0.9302, 0.7556], ["Ti", 0.8144, 0.7824, 0.3608], ["O", 0.2371, 0.8191, 0.6711], ["O", 0.1773, 0.3605, 0.8451], ["Zr", 0.135, 0.7185, 0.7918], ["Zr", 0.256, 0.1606, 0.6368], ["O", 0.7397, 0.7501, 0.1936], ["Ti", 0.3943, 0.8639, 0.622], ["O", 0.1016, 0.9434, 0.3453], ["O", 0.9013, 0.8481, 0.4871], ["O", 0.7922, 0.871, 0.0169], ["Ti", 0.201, 0.2742, 0.1291], ["Ti", 0.9946, 0.1133, 0.7311], ["Ti", 0.6048, 0.4739, 0.874], ["O", 0.2303, 0.6508, 0.9175], ["O", 0.543, 0.7944, 0.9781], ["O", 0.4256, 0.4696, 0.9009], ["Ti", 0.8486, 0.863, 0.6456], ["O", 0.9432, 0.7021, 0.2904], ["O", 0.715, 0.0721, 0.0835], ["O", 0.7028, 0.2136, 0.6577], ["Ti", 0.3975, 0.5768, 0.3585], ["O", 0.4848, 0.5145, 0.2374], ["O", 0.7859, 0.405, 0.5183], ["O", 0.6343, 0.096, 0.8676], ["Zr", 0.9327, 0.7483, 0.0955], ["O", 0.3289, 0.2535, 0.0039], ["Ti", 0.1153, 0.9397, 0.1869], ["O", 0.2721, 0.902, 0.9529], ["O", 0.2638, 0.2847, 0.2727], ["Ti", 0.398, 0.8719, 0.054], ["O", 0.5164, 0.8427, 0.4939], ["O", 0.7107, 0.6758, 0.4234], ["O", 0.1096, 0.0479, 0.6021], ["Zr", 0.1137, 0.8763, 0.5141], ["Ti", 0.5882, 0.7045, 0.5357], ["Ti", 0.1896, 0.3514, 0.4468], ["Ti", 0.0796, 0.6093, 0.3481], ["O", 0.8783, 0.0343, 0.629], ["O", 0.6369, 0.0232, 0.5638], ["O", 0.5708, 0.3437, 0.4064], ["Zr", 0.6013, 0.7879, 0.8032], ["O", 0.3402, 0.4203, 0.4442], ["Ti", 0.0538, 0.4126, 0.747], ["Zr", 0.2208, 0.6218, 0.0898], ["O", 0.5692, 0.318, 0.965], ["O", 0.5849, 0.5363, 0.0384], ["O", 0.1733, 0.095, 0.0982], ["O", 0.1077, 0.5641, 0.7206], ["O", 0.8968, 0.4904, 0.6992], ["O", 0.3743, 0.029, 0.6153], ["O", 0.3137, 0.906, 0.2054], ["O", 0.8032, 0.4027, 0.235], ["Zr", 0.4524, 0.4084, 0.0886], ["Ti", 0.7105, 0.9219, 0.1713], ["O", 0.6039, 0.4307, 0.6928], ["O", 0.9962, 0.8214, 0.6912], ["O", 0.299, 0.8723, 0.4583], ["O", 0.9756, 0.4446, 0.9151], ["O", 0.121, 0.7796, 0.1266], ["O", 0.4582, 0.0534, 0.3501], ["Ti", 0.3365, 0.349, 0.8401], ["Zr", 0.865, 0.5788, 0.863], ["O", 0.3836, 0.7045, 0.1035], ["O", 0.9191, 0.0614, 0.8709], ["O", 0.2701, 0.4457, 0.1], ["O", 0.1495, 0.1207, 0.8036], ["O", 0.4346, 0.0368, 0.0161], ["O", 0.3649, 0.4021, 0.6844], ["Zr", 0.564, 0.1571, 0.0365], ["O", 0.07, 0.4522, 0.3928], ["O", 0.4997, 0.2548, 0.1858], ["Ti", 0.778, 0.3722, 0.6812], ["O", 0.7804, 0.1917, 0.3947], ["Zr", 0.5377, 0.103, 0.7006], ["O", 0.0472, 0.564, 0.1526], ["O", 0.9395, 0.2662, 0.7154], ["O", 0.7507, 0.9003, 0.7935], ["O", 0.4941, 0.5656, 0.5034], ["O", 0.7522, 0.9343, 0.3227], ["Ti", 0.4157, 0.8968, 0.336], ["Ti", 0.7371, 0.3459, 0.3772], ["Zr", 0.9293, 0.4409, 0.1049], ["Ti", 0.7746, 0.0051, 0.9207], ["O", 0.9569, 0.9232, 0.1546], ["Ti", 0.4861, 0.4027, 0.5748], ["O", 0.6815, 0.6225, 0.8406], ["O", 0.2446, 0.6098, 0.2956], ["O", 0.481, 0.7214, 0.6835], ["O", 0.1008, 0.6988, 0.4741], ["O", 0.8341, 0.5894, 0.0433], ["Ti", 0.7618, 0.1153, 0.5403], ["O", 0.0453, 0.3066, 0.1288], ["Zr", 0.4266, 0.2237, 0.3666], ["O", 0.7533, 0.4062, 0.8561], ["O", 0.4607, 0.2313, 0.5681]]}, "run_times": ["r²SCAN and HSE06 on the channel's crystal in our DFT code (8 atoms): 279 s on 16 vCPUs (AMD EPYC).", "melt, quench and vibrations of the glass with PET-MAD, 6 runs (105 atoms): 2,243 to 2,755 s each on 4 vCPUs (AMD EPYC).", "r²SCAN relaxation of the glass in our DFT code, 6 runs (105 atoms): 144 to 437 s each on 16 vCPUs (AMD EPYC, Intel Xeon).", "levels of the glass in our DFT code, once with HSE06 and twice with dielectric-dependent PBE0, 6 runs (105 atoms): 324 to 544 s each on 16 vCPUs (AMD EPYC, Intel Xeon).", "melt and quench of the insulator on the channel with PET-MAD, 10 runs (241 atoms): 635 to 1,289 s each on 16 vCPUs (AMD EPYC, Intel Xeon).", "r²SCAN relaxation of the stack in our DFT code, 10 runs (241 atoms): 327 to 1,327 s each on 16 vCPUs (AMD EPYC, Intel Xeon)."]}